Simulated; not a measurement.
{"formula": "MgAg2Au3", "space_group": "Cmmm", "property": "optical response and colour of a metal", "method": {"name": "r²SCAN", "program": "dft", "known_error": "In our tests on 21 metals, its reflectance near 633 nm missed the measured one by 4 percentage points in the median, but by 19 to 28 in copper, TiN and AuAl₂, and in an earlier test by 38 in VN."}, "notes": ["The spectrum is that of independent particles, without local fields or spin–orbit coupling. The free electrons' damping isn't calculated, but taken as 0.1 eV. The transitions between bands are smeared by 0.1 eV, and their lifetimes, which would smooth peaks and dips, are left out.", "A reflectance is a flat surface's at normal incidence, and the colour is that of its mirror reflection in daylight. They and ε are means over polarisations. The film is free-standing and has that mean ε, and the sunlight is AM1.5G. The sphere is far smaller than the wavelength, and a value for a range is a mean over photon energy.", "r²SCAN puts the filled d bands of Ag and Au too high, so any transitions from them begin too low, in a true metal by some tenths of an eV.", "The lowest plasmon is taken as the first energy at which ε₁ rises through zero with an ε₂ under 2, or under 5 if that zero is sharp."], "structure": {"cell": {"a": 4.165, "b": 12.551, "c": 7.963}, "sites": [["Mg", "4i", 0, 0.3407, 0], ["Ag", "2a", 0, 0, 0], ["Ag", "2d", 0, 0, 0.5], ["Ag", "4j", 0, 0.3316, 0.5], ["Au", "4l", 0, 0.5, 0.2513], ["Au", "8n", 0, 0.1692, 0.2388]], "relaxed_in": "r²SCAN", "starting_structure": "a calculated one from the Alexandria database"}, "values": {"unscreened_plasma_energy_of_free_electrons_eV": 7.52, "least_unscreened_plasma_energy_over_polarisations_eV": 7.39, "polarisation_of_plasmon_and_onset": "none, as they are those of the mean ε", "lowest_plasmon_eV": null, "interband_onset_eV": null, "reflectance_percent": {"450 nm": 70, "550 nm": 75, "633 nm": 83, "650 nm": 84}, "permittivity_at_633_nm": {"ε1": -16, "ε2": 7.3}, "interband_ε2": {"0.5 eV": 96, "0.75 eV": 35, "1 eV": 14, "1.25 eV": 8.6, "1.5 eV": 8.0, "2 eV": 6.3, "3 eV": 4.4, "5 eV": 4.3}, "plasmonic_quality_−ε1/ε2_at_633_nm": 2.2, "colour_CIELAB": {"L*": 90, "a*": 3, "b*": 6, "C*": 6}, "sunlight_absorbed_by_an_opaque_piece_percent": 17, "daylight_through_a_10_nm_film_percent": 40, "width_of_hyperbolic_range_eV": 0.0, "absorption_of_a_small_sphere_in_water_um2_per_um3": {"400 to 700 nm": 28, "700 to 1350 nm": 1.6}, "mean_interband_ε2_from_800_to_2500_nm": 25}, "ground_state": {"method": "r²SCAN", "program": "dft", "energy_above_hull_meV_per_atom": 18, "magnetic_order": "none"}, "notes_on_the_results": {"notes": ["The free electrons' plasma energy is 7.52 eV (7.6 along a, 7.5 along b and 7.4 along c). The mean ε₁ first rises through zero at 7.00 eV, but with an ε₂ of 2.8 that is too damped to count as a plasmon. With such a loss a zero counts only if its width is under a fifth of its energy, and this one's width is more than that energy. The mean ε has no plasmon up to 22 eV.", "The mean ε₂ of the transitions between bands is already over 1 at 0.3 eV, the lowest energy that is looked at, so no onset is given.", "At 633 nm, depending on the polarisation, it reflects 85% along a, 85% along b and 79% along c, a contrast of 6 points.", "The absorption of a small sphere of it in water has no strong, clear peak between 0.5 and 5 eV, but rises to 89 μm² per μm³ by 5 eV. The sphere's plasmon needs ε₁ near −3.5 and a small ε₂.", "From 6.71 eV to 7.32 eV, ε₁ is negative for one polarisation and positive for another. But to count as hyperbolic it has to be larger in size than ε₂ in both, and no such range is 0.05 eV wide. Within that stretch it comes nearest at 6.92 eV, where ε is −0.12 + 2.8i along a, −0.09 + 2.8i along b and 0.14 + 3.0i along c."]}, "run_times": {"this_property": ["r²SCAN single point with independent-particle optics (12 atoms, 288 k-points, 144-point k-mesh for the optics, 170 bands, k·p interpolation between the k-points): 3.5 min on 4 vCPUs (Intel Xeon)."]}}